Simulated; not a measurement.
{"formula": "Cu2Au3Zn4", "space_group": "Immm", "property": "relaxed structure and formation energy", "method": {"name": "r²SCAN", "program": "our DFT code", "known_error": "On alloys and other crystals with few anions or none in our tests, it missed measured formation enthalpies by 0.05 eV per atom and volumes by 1.5% on average. Its competing phases and elements may have used any of our builds. Put on one zero, their energies agreed within 0.13 meV per atom in nine of ten, but about one magnetic run in fifty ended in another state."}, "notes": ["A learned potential took the relaxation's first steps, and DFT finished it. No distortion of lower symmetry was looked for, except any that an order of spins or orbitals brings, so the crystal may be unstable against one.", "The values with spin–orbit coupling rest on a further run, with no atom moved. All the others leave it out. In our tests on six compounds, our DFT code and VASP differed by 0.01 eV per atom on average in the coupling's effect on the formation energy.", "The hull is built from a list of measured and predicted phases of these elements, in the same method. Most of those were relaxed by a learned potential and then loosely by DFT, which in a few left the potential's cell as it was.", "In our tests the cohesive energies of 22 transition metals missed by 0.4 eV per atom on average, and a compound carries its elements' errors in proportion.", "The states at the Fermi level are averaged over about 0.1 eV.", "A label such as Au1 counts that element's sites, in the structure's order.", "The formation energy is relative to fcc Cu, fcc Au and hcp Zn.", "Our list of phases has no other structure of this formula, so none was compared."], "values": {"formation_energy_eV_per_atom": -0.089, "energy_above_hull_meV_per_atom": 95, "cohesive_energy_eV_per_atom": 2.75, "band_gap_eV": 0.0, "states_at_fermi_level_per_eV_per_atom": 0.33, "unenhanced_sommerfeld_coefficient_mJ_per_K2_per_mol_of_atoms": 0.77, "density_g_per_cm3": 12.11, "volume_Å3_per_atom": 14.92, "magnetic_order": "none", "formation_energy_with_spin_orbit_eV_per_atom": -0.1, "band_gap_with_spin_orbit_eV": 0.0, "states_at_fermi_level_with_spin_orbit_per_eV_per_atom": 0.33, "dimensions_of_bonding": 3, "is_polar": false, "nearest_neighbours_Å": {"Cu–Zn": 2.44, "Au–Zn": 2.68, "Cu–Au": 2.73}, "neighbours": {"Cu": "2 Zn at 2.44 Å, 3 Cu (1 at 2.48 and 2 at 2.86 Å) and 6 Au (4 at 2.73 and 2 at 2.76 Å)", "Au1": "4 Cu at 2.76 Å, 2 Au at 2.86 Å and 8 Zn at 2.91 Å", "Au2": "6 Zn (2 at 2.68 and 4 at 2.74 Å), 4 Cu at 2.73 Å and 2 Au at 2.86 Å", "Zn": "1 Cu at 2.44 Å, 5 Zn (1 at 2.56, 2 at 2.78 and 2 at 2.86 Å) and 5 Au (1 at 2.68, 2 at 2.74 and 2 at 2.91 Å)"}, "lowest_mixture_of_other_formulas": [{"formula": "AuZn", "space_group": "P2_13", "share_of_atoms": 0.556, "formation_energy_eV_per_atom": -0.232, "structure_is_by_analogy": true}, {"formula": "CuAuZn2", "space_group": "I-4m2", "share_of_atoms": 0.222, "formation_energy_eV_per_atom": -0.172, "structure_is_from": "Alexandria"}, {"formula": "Cu3Zn", "space_group": "I4/mmm", "share_of_atoms": 0.222, "formation_energy_eV_per_atom": -0.076, "structure_is_by_analogy": true}], "energy_above_that_mixture_meV_per_atom": 95}, "structure": {"cell": {"a": 2.861, "b": 7.211, "c": 13.018}, "sites": [["Cu", "4g", 0, 0.3279, 0], ["Au", "2b", 0, 0.5, 0.5], ["Au", "4i", 0, 0, 0.3485], ["Zn", "8l", 0, 0.1775, 0.1679]], "relaxed_in": "r²SCAN", "before_relaxation": {"source": "a calculated one from the Alexandria database", "space_group": "Immm", "cell": {"a": 2.927, "b": 7.261, "c": 13.254}, "sites": [["Cu", "4g", 0, 0.3266, 0], ["Au", "2b", 0, 0.5, 0.5], ["Au", "4i", 0, 0, 0.3497], ["Zn", "8l", 0, 0.1779, 0.1682]]}}, "notes_on_the_results": {"notes": ["The AuZn in the mixture lies 10 meV per atom below a measured form, which is in space group Pm-3m (COD 1510322).", "The CuAuZn₂ in the mixture lies 15 meV per atom below a measured form, which is in space group Fm-3m (COD 1510118).", "No lower state came from starting with parallel spins."]}, "run_times": {"relaxation_and_ground_state": ["The learned potential PET-MAD, first guess at the structure, which DFT may not use (9 atoms): 8 s on 4 vCPUs (AMD EPYC).", "Our DFT code, r²SCAN single point, 5 runs (9 atoms): from 10 s (225 k-points, spin-polarised, light settings) to 31 s (640 k-points) on 4 vCPUs (Intel Xeon), summing to 84 s.", "Our DFT code, r²SCAN relaxation, 2 runs (9 atoms, 5 steps): 8 s (320 k-points) and 14 s (640 k-points) on 16 vCPUs (Intel Xeon).", "Our DFT code, r²SCAN single point with band energies (9 atoms, 320 k-points, bands at 267 k-points): 23 s on 16 vCPUs (Intel Xeon).", "Our DFT code, r²SCAN single point with density of states (9 atoms, 160 k-points, 1,280-point k-mesh for the density of states): 10 s on 16 vCPUs (Intel Xeon).", "Our DFT code, r²SCAN+SOC single point with density of states (9 atoms, 160 k-points, 1,280-point k-mesh for the density of states): 36 s on 16 vCPUs (Intel Xeon).", "Together these used 30 vCPU-minutes."]}}